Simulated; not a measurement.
{"formula": "Ba4BiTe2Cl", "space_group": "I4/mmm", "property": "refractive index and optical absorption", "method": {"name": "r²SCAN+rVV10 by independent particles, moved to HSE06's gap, without excitons, local fields, phonons or spin–orbit coupling", "program": "dft", "known_error": "In our test on PbTe, whose gap spin–orbit coupling nearly closes, this method falsely made it a solar cell of 28% efficiency."}, "notes": ["If p, d or f levels of Bi and Te form a band edge, spin–orbit coupling mixes them, which can brighten a weak or forbidden transition, though not one that parity forbids, and can shrink the spread between polarisations.", "The onsets share the error of HSE06's gap. In our tests on 56 compounds of Tl, Pb or Bi, HSE06 without spin–orbit coupling missed the measured gap by 0.5 eV on average, and was usually too wide.", "Coordinates of k are in the reciprocal axes of the conventional cell.", "The remaining notes are on the crystal's structure and ground state.", "The ground state's two gaps alone don't show whether spin–orbit coupling has inverted the bands.", "Without spin–orbit coupling, the gap in r²SCAN+rVV10 of a compound of Pb, Bi or Po can be far wider than the real one, as it is in PbTe and Bi₂Te₃.", "With spin–orbit coupling a gap in r²SCAN+rVV10 is usually too narrow, unless the bands are inverted, so it needn't be nearer the real one than the gap without."], "caution": "Some of these results are doubtful; see the notes after them.", "values": {"refractive_index_at_long_wavelengths": 2.56, "electronic_permittivity": 6.54, "refractive_index_at_589_nm": 2.74, "refractive_index_at_589_nm_by_polarisation": {"across c": 2.81, "along c": 2.62}, "birefringence_at_long_wavelengths": 0.103, "birefringence_at_589_nm": 0.188, "abbe_number": null, "onset_of_direct_absorption_at_1_per_μm_eV": 1.05, "onset_above_band_gap_eV": 0.06, "onset_of_direct_absorption_at_10_per_μm_eV": 2.2, "direct_absorption_at_589_nm_per_μm": 9.1, "efficiency_of_an_ideal_solar_cell_0.5_μm_thick_by_direct_absorption_percent": 28.8}, "structure": {"cell": {"a": 6.953, "c": 13.91}, "sites": [["Ba", "4c", 0, 0.5, 0], ["Ba", "4e", 0, 0, 0.2485], ["Bi", "2a", 0, 0, 0], ["Te", "4d", 0, 0.5, 0.25], ["Cl", "2b", 0, 0, 0.5]], "relaxed_in": "r²SCAN+rVV10", "starting_structure": "a calculated one from the Alexandria database"}, "ground_state": {"method": "r²SCAN+rVV10", "program": "dft", "energy_above_hull_meV_per_atom": 49, "magnetic_order": "none"}, "notes_on_the_results": {"notes": ["Spin–orbit coupling takes much of HSE06's gap, so this spectrum, which lacks it, may be far from the real one.", "Every transition is moved up by 0.31 eV, which makes the least direct gap 1.01 eV, as in HSE06. The band gap in HSE06 is 0.99 eV, and without phonons nothing is absorbed between the two.", "The transition across r²SCAN+rVV10's least direct gap, at the zone-boundary point k = (0, 0, 1), is weak: its Kane energy 2|p|²/m is 0.64 eV, as a mean over polarisations (0.00 across c and 1.9 along c). Several states lie at each end, and the Kane energy is summed over those at one end. The first transition at that point whose mean Kane energy is 1 eV or more lies 0.67 eV higher.", "Some polarisation reaches 1 per μm at 1.01 eV, and at 1.27 eV all of them do, a spread of 0.26 eV. By axis, it is first reached at 1.27 eV across c and 1.01 eV along c.", "Up to 8 eV, the mean ε₂, smoothed by 0.1 eV, has peaks of 4.5 at 2.8 eV and 7.7 at 5.5 eV.", "Light of 589 nm lies above the direct gap, so the index there is the real part of a complex one, which we haven't tested and which can change fast with the wavelength. The mean index rises by 0.0831 from 656 to 486 nm, for an Abbe number of 21.0, which doesn't count, since the crystal absorbs at or near those wavelengths.", "Sunlight (AM1.5G) offers 49.1 mA/cm² above the band gap of 0.99 eV, of which a film 500 nm thick on a mirror, with no reflection at its front, absorbs 45.1. With only the radiative loss of a perfect absorber with that gap, a film's efficiency would be 28.8%.", "Spin–orbit coupling, which is left out, narrows the least direct gap by 0.46 eV, and may move the onsets by as much. The absorption at 589 nm could then be much stronger. A solar cell's efficiency could be far from this one.", "Spin–orbit coupling may invert these bands, which would make this spectrum's edge false."]}, "run_times": {"this_property": ["HSE06 single point with band energies (8 atoms, 75 k-points, bands at 3 k-points): 36 s on 16 vCPUs (Intel Xeon).", "r²SCAN+rVV10 single point with independent-particle optics (8 atoms, 5×5×5 k-mesh, 123 bands, k·p interpolation between the k-points): 80 s on 4 vCPUs (Intel Xeon).", "r²SCAN+rVV10 single point with independent-particle optics (8 atoms, 5×5×5 k-mesh, 1 k-point for the optics, 35 empty bands): 40 s on 4 vCPUs (Intel Xeon).", "Together these used 18 vCPU-minutes."]}}